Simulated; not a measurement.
{"formula": "AgBiPdF6", "space_group": "P4_2nm", "property": "electronic permittivity and Born charges", "method": {"name": "HSE06 perturbation theory, with the ions held, on the structure from r²SCAN, in its magnetic order", "program": "dft", "known_error": "In our tests of HSE06 on 15 magnetic insulators, beside four in which it gave no value or didn't finish, the electronic permittivity was typically 6% from the measured one, and no crystal's mean error was much over 10%, except in two compounds of Eu, whose values were 20 and 51% too high, but no tested crystal had a moment on a 4d or 5d metal."}, "notes": ["The indices and the reflectance, at normal incidence, hold well below the gap and above the vibrations, and the polarisability is by Clausius and Mossotti's relation. A single permittivity is a mean over directions, and the single index and the reflectance follow from the mean electronic permittivity. The principal indices are listed lowest first, and the birefringence is their spread.", "Tensors have x along a and y in the plane of a and b, and a Born tensor is that of the atom at its site's listed position, with a row for each direction of the field. An element's sites are numbered in the structure's order.", "The values leave out spin–orbit coupling.", "The remaining notes are on the crystal's structure and ground state.", "With spin–orbit coupling a gap in r²SCAN is usually too narrow, so it needn't be nearer the real one than the gap without.", "r²SCAN can choose the wrong magnetic order, or give one to a crystal that really has none."], "caution": "Some of these results are doubtful; see the notes after them.", "values": {"electronic_permittivity": 2.9, "refractive_index": 1.7, "principal_refractive_indices": [1.684, 1.684, 1.737], "birefringence": 0.052, "reflectance_below_the_gap": 0.068, "electronic_polarisability_Å3_per_formula_unit": 13.7, "electronic_permittivity_tensor": [[2.84, 0, 0], [0, 2.84, 0], [0, 0, 3.02]], "born_charges_e": [{"site": "Ag", "mean": 1.41, "tensor": [[1.35, -0.19, 0], [-0.19, 1.35, 0], [0, 0, 1.53]]}, {"site": "Bi", "mean": 4.28, "tensor": [[4.01, -0.45, 0], [-0.45, 4.01, 0], [0, 0, 4.81]]}, {"site": "Pd", "mean": 2.49, "tensor": [[2.36, -0.32, 0], [-0.32, 2.36, 0], [0, 0, 2.75]]}, {"site": "F1", "mean": -1.33, "tensor": [[-0.99, -0.51, -0.2], [-0.51, -0.99, -0.2], [-0.21, -0.21, -2.02]]}, {"site": "F2", "mean": -1.4, "tensor": [[-1.54, -1.0, -0.3], [-1.0, -1.54, -0.3], [-0.22, -0.22, -1.1]]}, {"site": "F3", "mean": -1.36, "tensor": [[-1.33, -0.81, 0.49], [-0.81, -1.33, 0.49], [0.46, 0.46, -1.42]]}]}, "structure": {"cell": {"a": 5.253, "c": 10.773}, "sites": [["Ag", "2a", 0, 0, 0], ["Bi", "2a", 0, 0, 0.332], ["Pd", "2a", 0, 0, 0.666], ["F", "4c", 0.1822, 0.1822, 0.5055], ["F", "4c", 0.1962, 0.1962, 0.817], ["F", "4c", 0.207, 0.207, 0.1793]], "relaxed_in": "r²SCAN", "starting_structure": "a calculated one from the Alexandria database"}, "ground_state": {"method": "r²SCAN", "program": "dft", "energy_above_hull_meV_per_atom": 78, "magnetic_order": "antiferromagnetic"}, "notes_on_the_results": {"notes": ["The structure's stability wasn't tested in HSE06. In r²SCAN a vibration at Γ is imaginary, at 38i cm⁻¹.", "The remaining notes are on the crystal's structure and ground state.", "The ground state's band edges weren't searched for again with spin–orbit coupling, so its gap with that may be too wide.", "Without a U, the gap in r²SCAN of a compound with moments on an open d shell can be several times too narrow."]}, "run_times": {"this_property": ["HSE06 single point (36 atoms, 9 k-points, spin-polarised): 33 s on 16 vCPUs (AMD EPYC).", "HSE06 DFPT permittivity and Born charges with their ground state (36 atoms, 9 k-points, further k-points of its own for the field's response, spin-polarised): 9.1 min on 32 vCPUs (Intel Xeon).", "Together these used 5.0 vCPU-hours."]}}